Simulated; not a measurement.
{"what": "Decomposition of IrH(PF3)4 in the gas", "formula": "IrP4HF12", "about": "The first step by which one uncharged molecule falls into two, in the gas, which competes with atomic layer deposition. Routes of several steps, chains of radicals, reactions between molecules and those on surfaces weren't searched, and any of them can be far faster. The molecule is a precursor, a co-reactant or a possible by-product of a cycle that deposits a conductor, and may never have been made. Formulas show which atoms are joined, and no multiple bonds.", "method": {"program": "The DFT code, in Gaussian basis sets, with all electrons and scalar relativity (X2C), but for the values that are marked as in plane waves.", "search": "The learned potential OrbMol-v2 searched each species' shapes, conformers and spins. It also ranked the breaking of every bond outside a ring, and the usual eliminations, in which an atom or group moves through a ring of up to six to another that then leaves. It sought the saddles of up to six with low products. DFT followed the loss of each ligand from a metal, and what the potential found likeliest of the rest. Retro-ene steps, those that break two bonds of a ring, and most within one alkyl group weren't searched.", "structures": "The lowest few forms of each low spin, and the saddles, were relaxed in PBE0-D3(BJ), which also gave the harmonic vibrations. That used x2c-TZVPPall on C and H, and the energies' basis on other atoms.", "energies": "Single points on those structures, each with a search for lower electronic states, in x2c-TZVPPall (quadruple zeta from K on) with added diffuse functions, and with no counterpoise correction. Open shells are unrestricted, and so is a singlet where that lowers it. Each species has the spin that is lowest in ωB97M-V, which is the main method, and a saddle has the molecule's. ωB97M(2) is a double hybrid, which can fail badly for a partly filled d shell.", "CCSD(T)": "On restricted Hartree–Fock orbitals, in x2c-TZVPPall, plus MP2's change on going to x2c-QZVPPall with added diffuse functions. Hf to Hg instead have cc-pwCVTZ-PP and cc-pwCVQZ-PP, with core potentials. The valence is correlated, with any shells just under it. It isn't extrapolated to a complete basis.", "plane_waves": "Four functionals that are used on metals' surfaces are shown for comparison, and enter no rate. They are PAW single points on the same structures and spins, with 10 Å or more between periodic images, and cutoffs centred on 510 or 570 eV. RPBE has no dispersion, and optB88-vdW is close kin to rev-vdW-DF2, so their agreement shows little.", "thermal_terms": "An ideal gas of rigid rotors with unscaled harmonic vibrations, in one conformer. The entropy of modes under about 100 cm⁻¹ is damped by Grimme's formula. All the methods share these terms, and the spin–orbit shift.", "charges_and_bond_orders": "Intrinsic charges come from the DFT code's own form of intrinsic atomic orbitals, and bond orders are Wiberg–Mayer indices in similar orbitals.", "rates": "A channel with a saddle has transition-state theory's rate, with no tunnelling. One without is a rough ceiling, as no path was calculated: the equilibrium constant, times the rate at which its products would rejoin at every collision of hard spheres 5 Å across. That ceiling and kT/h cap every channel. A barrier to rejoining, a change of spin or the need to line up can make the real rate lower by powers of ten. Each is then slowed to 100 Pa of N2 by Lindemann and Hinshelwood's formula, with strong collisions and harmonic states. They're forward rates alone, and an error of 10 kJ/mol changes one 8-fold at 300 °C. The shared entropies' error can be tenfold too, and isn't in the spread."}, "check_against_measurements": "On 25 measured binding enthalpies of neutral ligands (mostly CO on transition metals, and amines and ethers on group 13), ωB97M-V is off by a mean of 13 kJ/mol (12%), and misses the marks that were set beforehand. On 30 measured transition metals' bond enthalpies (nearly all to F, Cl or methyl, and none of them to Zr or Hf), ωB97M-V is off by a mean of 18 kJ/mol (4.8%), and passes the marks that were set beforehand. Those had too few cases like this molecule's fastest channel to check it. Against 5 measured rates of silanes' and aluminium alkyls' eliminations at high pressure, the rates were off by a mean factor of 18.1 in ωB97M-V, 19.8 in PBE0-D3(BJ) and 86.0 in r²SCAN-D4. As free-energy barriers, in ωB97M-V, 8 differences between them of over 0.2 eV (0.68 on average) were 29% off, and 100% had the right sign. So ωB97M-V missed our pass mark (tenfold, with differences under 50% off and 85% right in sign). No transition metal's rate was checked, nor the slowing at low pressure.", "searched": {"starts_of_the_molecule": 26, "channels_ranked_by_the_learned_potential": 6, "saddles_sought": 0, "saddles_that_it_found": 0}, "channels": [{"reaction": "IrH(PF3)4 → IrH(PF3)3 + PF3", "how": "a ligand leaves the metal", "products_less_the_molecule": {"enthalpy_at_298_K_kJ_per_mol": {"ωB97M-V": 168.7, "PBE0-D3(BJ)": 176.8, "r²SCAN-D4": 177.3, "ωB97M(2)": 175.0, "CCSD(T)": 161.0}, "agreement": "They agree on its sign, and span 16 kJ/mol, or 10% of ωB97M-V's.", "the_same_in_plane_waves": {"rev-vdW-DF2": 140.0, "r²SCAN+rVV10": 177.1, "optB88-vdW": 134.2, "RPBE": 104.2}, "spin–orbit_shift_within_those_kJ_per_mol (self-consistent two-component PBE0's)": 0.5, "PBE0-D3(BJ)_entropy_at_298_K_and_1_bar_J_per_mol_K": 196}, "ceiling_on_the_forward_rate_at_300_°C": {"log10_per_s_in_100_Pa_of_N2": {"ωB97M-V": 4.7, "PBE0-D3(BJ)": 4.0, "r²SCAN-D4": 4.0, "ωB97M(2)": 4.2, "CCSD(T)": 5.4}, "in_ωB97M-V": {"at_high_pressure": {"log10_per_s": 4.8, "Arrhenius_energy_kJ_per_mol": 169, "log10_of_the_prefactor_per_s": 20.2}, "log10_of_the_share_of_10_Pa_of_this_reactant_that_this_step_alone_would_split_at_equilibrium": -0.5}}}, {"reaction": "IrH(PF3)4 → Ir(PF3)4 + H", "how": "a ligand leaves the metal", "products_less_the_molecule": {"enthalpy_at_298_K_kJ_per_mol": {"ωB97M-V": 356.1, "PBE0-D3(BJ)": 338.4, "r²SCAN-D4": 337.4, "ωB97M(2)": 357.4}, "agreement": "They agree on its sign, and span 20 kJ/mol, or 6% of ωB97M-V's.", "the_same_in_plane_waves": {"rev-vdW-DF2": 335.7, "r²SCAN+rVV10": 335.6, "optB88-vdW": 331.5, "RPBE": 308.2}, "spin–orbit_shift_within_those_kJ_per_mol (self-consistent two-component PBE0's)": -0.4, "PBE0-D3(BJ)_entropy_at_298_K_and_1_bar_J_per_mol_K": 139}, "ceiling_on_the_forward_rate_at_300_°C": {"log10_per_s_in_100_Pa_of_N2": {"ωB97M-V": -14.6, "PBE0-D3(BJ)": -13.0, "r²SCAN-D4": -12.9, "ωB97M(2)": -14.7}, "in_ωB97M-V": {"at_high_pressure": {"log10_per_s": -14.6, "Arrhenius_energy_kJ_per_mol": 356, "log10_of_the_prefactor_per_s": 17.8}, "log10_of_the_share_of_10_Pa_of_this_reactant_that_this_step_alone_would_split_at_equilibrium": -10.6}}}], "these_channels_together": {"conditions": "10 Pa of the vapour in 100 Pa of N2. In ωB97M-V at 300 °C the fastest is IrH(PF3)4 → IrH(PF3)3 + PF3, which has only a ceiling. It's for single molecules, with no oligomer counted.", "fastest_of_them_at_300_°C": "the same in every method", "log10_of_the_ceiling_on_the_forward_rate_per_s": {"100 °C": {"ωB97M-V": -3.5, "PBE0-D3(BJ)": -4.7, "r²SCAN-D4": -4.7, "ωB97M(2)": -4.4, "CCSD(T)": -2.5}, "200 °C": {"ωB97M-V": 1.5, "PBE0-D3(BJ)": 0.6, "r²SCAN-D4": 0.5, "ωB97M(2)": 0.8, "CCSD(T)": 2.3}, "300 °C": {"ωB97M-V": 4.7, "PBE0-D3(BJ)": 4.0, "r²SCAN-D4": 4.0, "ωB97M(2)": 4.2, "CCSD(T)": 5.4}, "400 °C": {"ωB97M-V": 6.4, "PBE0-D3(BJ)": 6.1, "r²SCAN-D4": 6.1, "ωB97M(2)": 6.2, "CCSD(T)": 6.5}}, "spread_across_methods_in_powers_of_ten": {"100 °C": 2.3, "200 °C": 1.8, "300 °C": 1.4, "400 °C": 0.4}, "°C_at_which_the_ceiling_on_the_forward_rate_reaches_0.01_per_s": {"ωB97M-V": 125, "PBE0-D3(BJ)": 145, "r²SCAN-D4": 145, "ωB97M(2)": 140, "CCSD(T)": 110}, "°C_at_which_IrH(PF3)4 → IrH(PF3)3 + PF3_alone_would_split_1%_of_10_Pa_of_its_reactant_at_equilibrium": {"ωB97M-V": 205, "PBE0-D3(BJ)": 225, "r²SCAN-D4": 230, "ωB97M(2)": 220, "CCSD(T)": 185}}, "species": [{"species": "IrH(PF3)4", "spin_in_ωB97M-V": "singlet", "spins_relaxed_in_DFT": ["singlet"], "in_PBE0-D3(BJ)": {"ligands": [{"ligand": "PF3", "count": 1, "distances_Å": {"Ir–P": [2.228]}, "summed_bond_order": 0.65, "intrinsic_charge_e": 0.11}, {"ligand": "PF3", "count": 3, "distances_Å": {"Ir–P": [2.205]}, "summed_bond_order": 0.65, "intrinsic_charge_e": 0.01}, {"ligand": "H", "count": 1, "distances_Å": {"Ir–H": [1.626]}, "summed_bond_order": 0.52, "intrinsic_charge_e": -0.17}], "centre's_charge_e": {"intrinsic": 0.02, "Bader": -0.26}, "dipole_moment_D": 0.45, "highest_filled_level_eV": -7.84, "orbital_gap_eV": 7.06, "zero_point_energy_kJ_per_mol": 134.9, "entropy_at_298_K_J_per_mol_K": 626, "atoms_Å": "Ir 0.000 0.000 0.000; F -0.949 3.097 0.463; P -1.466 1.673 0.133; F -2.323 2.018 -1.113; F -2.604 1.589 1.183; F -1.247 -2.415 -1.802; P -1.424 -1.614 -0.478; F -2.946 -1.298 -0.607; F -1.528 -2.841 0.474; F 0.662 -1.122 2.989; P 0.784 0.119 2.057; F 2.304 0.374 2.277; F 0.230 1.196 3.040; F 0.901 2.204 -2.249; P 1.239 0.813 -1.632; F 1.376 0.007 -2.957; F 2.761 1.037 -1.388; H 1.069 -1.221 -0.098"}}, {"species": "IrH(PF3)3", "spin_in_ωB97M-V": "singlet", "spins_relaxed_in_DFT": ["singlet"], "in_PBE0-D3(BJ)": {"ligands": [{"ligand": "PF3", "count": 3, "distances_Å": {"Ir–P": [2.193]}, "summed_bond_order": 0.71, "intrinsic_charge_e": 0.18}, {"ligand": "H", "count": 1, "distances_Å": {"Ir–H": [1.641]}, "summed_bond_order": 0.52, "intrinsic_charge_e": -0.23}], "centre's_charge_e": {"intrinsic": -0.24, "Bader": -0.13}, "atoms_Å": "Ir 0.000 0.000 0.000; F -0.336 0.723 -3.188; P 0.667 0.580 -2.007; F 1.760 -0.249 -2.732; F 1.323 1.979 -2.103; F -1.506 0.161 2.916; P -0.137 0.189 2.180; F 0.398 1.522 2.759; F 0.636 -0.798 3.096; F -3.125 0.624 -0.707; P -2.087 -0.511 -0.465; F -2.915 -1.350 0.552; F -2.389 -1.355 -1.740; H 1.572 0.330 0.338"}}, {"species": "PF3", "spin_in_ωB97M-V": "singlet", "in_PBE0-D3(BJ)": {"bond_lengths_Å": {"P–F": [1.57]}, "atoms_Å": "F 0.000 0.000 0.000; P -0.505 -0.450 -1.419; F -0.763 -1.964 -1.078; F -1.989 0.050 -1.281"}}, {"species": "Ir(PF3)4", "spin_in_ωB97M-V": "doublet", "spins_relaxed_in_DFT": ["doublet"], "in_PBE0-D3(BJ)": {"ligands": [{"ligand": "PF3", "count": 4, "distances_Å": {"Ir–P": [2.2]}, "summed_bond_order": 0.72, "intrinsic_charge_e": 0.02}], "centre's_charge_e": {"intrinsic": -0.09, "Bader": -0.32}, "atoms_Å": "Ir 0.000 0.000 0.000; F -2.005 -0.475 2.569; P -1.153 -1.168 1.465; F -0.388 -2.165 2.383; F -2.249 -2.136 0.930; F 2.549 -0.281 2.064; P 1.596 0.713 1.337; F 1.185 1.557 2.578; F 2.683 1.665 0.758; F 2.430 -1.482 -1.547; P 1.239 -0.501 -1.748; F 2.004 0.599 -2.542; F 0.560 -1.204 -2.959; F -2.558 0.156 -2.068; P -1.682 0.950 -1.054; F -1.376 2.180 -1.957; F -2.837 1.563 -0.210"}}, {"species": "H", "spin_in_ωB97M-V": "doublet"}], "relaxed_again_in_plane_waves": {"method": "From the same search, relaxed in rev-vdW-DF2 with the spin held, and with vibrations by finite differences. Its entropy is harmonic, at 1 bar, with softer modes raised to 50 cm⁻¹.", "species": [{"species": "IrH(PF3)4", "in_rev-vdW-DF2": {"spin": "singlet", "entropy_at_298_K_J_per_mol_K": 664, "wavenumbers_cm⁻¹_(imaginary_as_negative)": "13 16 18 19 37 38 57 57 59 174 175 175 201 202 214 219 219 220 246 246 261 336 347 347 350 351 368 368 371 486 486 489 513 670 671 809 810 816 824 832 832 841 841 851 866 867 905 2064"}}]}, "run_times": ["search over shapes, conformers and spins, with the learned potential OrbMol-v2, 4 runs (4 to 18 atoms): 14 to 95 s each on 4 vCPUs (AMD EPYC, Intel Xeon).", "rev-vdW-DF2 relaxations and vibrations in plane waves, in the DFT code (18 atoms): 1,016 s on 16 vCPUs (AMD EPYC).", "single points in four functionals in plane waves, in the DFT code, 3 runs (17 to 18 atoms): 85 to 107 s each on 16 vCPUs (AMD EPYC).", "PBE0-D3(BJ) relaxations and vibrations, in the DFT code, 2 runs (17 to 18 atoms): 1,460 to 2,738 s each on 16 vCPUs (AMD EPYC).", "single points in four functionals, with PBE0's charges and bond orders, in the DFT code, 2 runs (17 to 18 atoms): 141 to 148 s each on 16 vCPUs (AMD EPYC).", "survey of the ways to fall apart, with the learned potential OrbMol-v2 (18 atoms): 81 s on 4 vCPUs (AMD EPYC).", "PBE0 single points without and with spin–orbit coupling, in the DFT code, 3 runs (14 to 18 atoms): 33 to 457 s each on 8 vCPUs (AMD EPYC).", "CCSD(T) in a triple-zeta basis, and MP2 in a quadruple-zeta one, in the DFT code, 2 runs (14 to 18 atoms): 38 to 73 s each on one H200.", "PBE0-D3(BJ) relaxations and vibrations, in the DFT code (14 atoms): 1,561 s on 8 vCPUs (AMD EPYC).", "single points in four functionals, with PBE0's charges and bond orders, in the DFT code (14 atoms): 248 s on 8 vCPUs (AMD EPYC).", "single points in four functionals in plane waves, in the DFT code, 3 runs (1 to 14 atoms): 48 to 240 s each on 8 vCPUs (AMD EPYC).", "PBE0-D3(BJ) relaxations and vibrations, in the DFT code, 2 runs (1 to 4 atoms): 3 to 19 s each on 4 vCPUs (AMD EPYC).", "single points in four functionals, with PBE0's charges and bond orders, in the DFT code, 2 runs (1 to 4 atoms): 4 to 13 s each on 4 vCPUs (AMD EPYC).", "PBE0 single points without and with spin–orbit coupling, in the DFT code, 2 runs (1 to 4 atoms): 4 s each on 4 vCPUs (AMD EPYC).", "CCSD(T) in a triple-zeta basis, and MP2 in a quadruple-zeta one, in the DFT code, 2 runs (1 to 4 atoms): 2 to 8 s each on 4 vCPUs (AMD EPYC)."]}